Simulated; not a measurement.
{"formula": "V6FeGa", "space_group": "Pm-3", "property": "orbital make-up of the electronic states", "method": {"name": "r²SCAN, with Löwdin's projections of the states", "program": "our DFT code", "known_error": "In our tests on 61 crystals, our DFT code and VASP agreed within 0.05 eV on a centre and 1 point on a share nine times in ten, but another choice of orbitals often changes a share by 10 to 60% of itself, and typically moves a centre by 0.1 eV, or by 0.3 for an early metal's d and 0.7 for a metal's p."}, "notes": ["Our DFT code projects the states on free atoms' orbitals, made orthogonal by Löwdin's method, and our own script averages over energy, so counts and shares are approximate.", "A shell's centre is the mean energy of the middle 80% of its filled states, over all its element's atoms, and its marks are the means around their 10% and 90% points. Its count includes its share of the bonds, so a formally empty shell has one too.", "Energies are from the Fermi level, and states are counted down to −12 eV, or −17 for V 3d, Ga 4s and Ga 4p. A shell may have gaps between its marks, so its centre is a mean and needn't be a level. Weight in a distant band can pull a mark far out, and the centre too.", "Densities of states are of both spins, and are converged to about 5%, except beside narrow peaks and in dips. Those at the Fermi level are averaged over about 0.1 eV, so beside a steep edge they take in its tail.", "The rest of the states lies in shells that aren't named, such as most elements' outer s, or in no orbital, as between the atoms. Most metals' empty p shells aren't projected on, so their neighbours' counts and shares take in part of that weight.", "The remaining notes are on the crystal's structure and ground state.", "r²SCAN puts the magnetic metals Cr, Fe and Co too low in energy beside many of their compounds, so one that has been made can seem unstable, most of all where that element is among its competing phases.", "r²SCAN can give a metal moments that are too large, or that the real one lacks, and can choose the wrong order."], "values": {"filled_shells": {"V 3d": {"electrons_per_atom": 4.0, "centre_eV": -1.71, "lower_mark_eV": -3.6, "upper_mark_eV": -0.5}, "Fe 3d": {"electrons_per_atom": 6.8, "centre_eV": -2.45, "lower_mark_eV": -3.6, "upper_mark_eV": -0.8}, "Ga 4s": {"electrons_per_atom": 1.2, "centre_eV": -7.57, "lower_mark_eV": -8.5, "upper_mark_eV": -4.2}, "Ga 4p": {"electrons_per_atom": 2.7, "centre_eV": -3.15, "lower_mark_eV": -5.1, "upper_mark_eV": -1.4}}, "states_at_the_fermi_level_per_eV_per_atom": 0.66, "mean_states_per_eV_per_atom_in_ranges_from_the_fermi_level": {"−1.5 to 0 eV": 1.19, "−0.3 to 0 eV": 0.66, "0 to 0.3 eV": 1.01, "0 to 1.5 eV": 0.96}, "shares_at_the_fermi_level_percent": {"V 3d": 81, "Fe 3d": 8, "Ga 4p": 2, "the rest": 9}, "states_at_the_fermi_level_per_eV_per_atom_of_its_element": {"V 3d": 0.71, "Fe 3d": 0.43, "Ga 4s": 0.015, "Ga 4p": 0.096}}, "structure": {"cell": {"a": 4.699}, "sites": [["V", "6f", 0.2421, 0, 0.5], ["Fe", "1a", 0, 0, 0], ["Ga", "1b", 0.5, 0.5, 0.5]], "relaxed_in": "r²SCAN", "starting_structure": "a calculated one from the Open Quantum Materials Database"}, "ground_state": {"method": "r²SCAN", "program": "our DFT code", "energy_above_hull_meV_per_atom": 20, "magnetic_order": "ferrimagnetic"}, "notes_on_the_results": {"notes": ["Within 1.5 eV of the Fermi level the density of states, per eV and atom and averaged over about 0.1 eV, is highest (1.68) at −0.80 eV. It stays above half of that from −2.48 to −0.43 eV, which reaches beyond those 1.5 eV. Within 1.5 eV of the Fermi level it is lowest (0.56) at +1.15 eV."]}, "run_times": {"this_property": ["Our DFT code, r²SCAN single point with density of states (8 atoms, 8×8×8 k-mesh, 14×14×14 k-mesh for the density of states, spin-polarised): 23 s on 16 vCPUs (AMD EPYC)."]}}